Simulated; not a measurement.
{"formula": "Ba6Ag2Ga", "space_group": "Fmmm", "property": "magnetic moments under pressure", "method": {"name": "r²SCAN+rVV10, from cells of slightly less and more volume with the shape and atoms relaxed, at 0 K", "program": "dft", "known_error": "In our tests of r²SCAN on three strongly magnetic metals, the net moment's fall with pressure was within 12% of the measured one in two of them, but three times too small in YFe₂, and in 29 crystals whose d ln m/d ln V was 1 or more, another meta-GGA found no magnetic order in half, and typically differed by a factor of two in the rest."}, "notes": ["Its molecules, chains or layers are only weakly bound to one another, so the modulus, and any slope per GPa, is rough."], "caution": "Some of these results are doubtful; see the notes after them.", "structure": {"cell": {"a": 5.816, "b": 15.251, "c": 17.374}, "sites": [["Ba", "8h", 0, 0.3749, 0], ["Ba", "16m", 0, 0.1252, 0.1653], ["Ag", "8i", 0, 0, 0.3342], ["Ga", "4a", 0, 0, 0]], "relaxed_in": "r²SCAN+rVV10", "starting_structure": "a calculated one from the Alexandria database"}, "values": {"log_moment_slope_with_log_volume": 1.19, "hydrostatic_bulk_modulus_GPa": 16.6}, "ground_state": {"method": "r²SCAN+rVV10", "program": "dft", "energy_above_hull_meV_per_atom": 0, "magnetic_order": "ferromagnetic", "kind_of_order_is_decided_in_this_method": false}, "notes_on_the_results": {"notes": ["With 2% less and more volume (steps of 0.02 in ln V), and the shape and atoms relaxed, in the same magnetic order, the pressure changes by +0.34 and −0.32 GPa, which is a bulk modulus of 16.6 GPa. Each 1% of volume changes a by 0.27%, b by 0.45% and c by 0.28%.", "The integral of the spin density's size, which is 0.10 μB per atom, changes by −2.46% when squeezed and by +2.29% when stretched, so d ln m/d ln V is 1.19. The net moment changes by −0.022 and +0.009 μB per formula unit.", "Its elastic constants didn't settle whether the structure is mechanically stable, and these results are for it with its symmetry kept.", "The remaining notes are on the crystal's structure and ground state.", "The magnetic order is undecided, since no order with opposed spins was tried. DFT often gives a metal weak moments that the real one lacks, so this one's may not be real."]}, "run_times": {"this_property": ["r²SCAN+rVV10 relaxation in a fixed cell, 6 runs (9 atoms, 324 k-points, spin-polarised): from 71 s (1 step) to 2.5 min (3 steps) on 16 vCPUs (AMD EPYC), summing to 11 min."]}}